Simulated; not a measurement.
{"material": "amorphous As₅₀Te₄₀Se₁₀", "nominal_atomic_percent": {"As": 50.0, "Se": 10.0, "Te": 40.0}, "how_its_cells_were_made": "A learned potential (a NEP) cooled 6 melts of about 100 atoms (starting temperature 1200 K) at 0.7 K/ps, under 0.3 GPa, and another, PET-MAD, annealed them. VASP, in r²SCAN+rVV10 without spin, then relaxed each glass's atoms and volume at 0 K. The melts were cooled under a load, which was chosen to bring six trial glasses near their measured densities. So fast a quench leaves more disorder than a real glass has, and the composition may really crystallise or unmix.", "cell": "Number 6 of 6. One cell's values scatter about the glass's.", "atoms_in_the_cell": {"As": 50, "Se": 10, "Te": 40}, "structure": {"method": "A learned potential's quench, last relaxed in r²SCAN+rVV10 by our DFT code.", "cubic_cell_side_angstrom": 14.454, "positions_angstrom": {"As": [[12.19, 10.02, 12.99], [6.06, 3.8, 1.34], [5.51, 13.54, 7.84], [4.91, 0.79, 13.51], [0.03, 2.44, 10.56], [7.22, 10.13, 7.82], [11.02, 4.57, 6.51], [7.81, 13.99, 2.05], [10.31, 6.09, 4.69], [8.19, 8.34, 2.53], [1.27, 10.28, 0.79], [8.1, 6.14, 8.81], [9.96, 0.64, 1.88], [3.4, 4.76, 8.13], [6.0, 6.3, 10.16], [10.14, 8.11, 6.14], [7.19, 10.36, 1.47], [0.55, 4.92, 10.65], [4.65, 6.94, 8.12], [2.72, 2.56, 1.55], [9.96, 7.04, 13.34], [2.49, 2.07, 10.55], [7.63, 8.12, 6.43], [14.06, 10.68, 2.6], [1.78, 9.57, 7.34], [7.14, 1.59, 12.67], [10.42, 9.15, 0.16], [1.67, 13.37, 10.9], [11.81, 13.78, 2.99], [12.53, 13.36, 11.34], [10.66, 3.71, 0.66], [7.23, 0.04, 4.43], [2.27, 2.09, 13.01], [5.0, 1.54, 1.44], [2.97, 11.65, 7.93], [13.28, 10.47, 6.03], [2.61, 8.0, 9.1], [8.73, 1.48, 5.71], [5.06, 14.14, 10.2], [12.07, 3.18, 2.78], [12.73, 8.53, 2.78], [4.57, 0.98, 4.55], [11.62, 1.48, 8.29], [8.77, 11.68, 6.66], [14.14, 12.62, 9.54], [7.91, 5.36, 4.82], [3.01, 4.49, 10.62], [8.6, 11.81, 2.92], [0.39, 5.13, 4.27], [7.07, 12.05, 4.86]], "Se": [[7.68, 6.63, 1.01], [8.58, 10.56, 13.95], [5.57, 12.88, 13.49], [11.59, 5.88, 0.32], [10.98, 11.5, 11.48], [10.8, 14.43, 10.01], [13.32, 1.13, 2.35], [7.06, 3.85, 13.6], [3.74, 10.29, 6.13], [13.93, 4.54, 2.12]], "Te": [[13.38, 3.61, 5.85], [4.25, 12.4, 1.96], [4.3, 10.52, 9.94], [2.24, 10.97, 11.81], [2.25, 14.04, 5.13], [3.45, 9.76, 2.22], [7.29, 4.23, 7.13], [8.86, 4.59, 10.81], [14.23, 1.09, 8.29], [3.78, 4.86, 0.36], [8.87, 9.28, 9.66], [0.39, 4.16, 13.18], [1.82, 13.6, 2.44], [6.16, 8.6, 4.27], [14.3, 7.72, 4.77], [8.13, 13.73, 8.17], [12.51, 12.1, 0.99], [7.13, 12.99, 11.35], [2.68, 7.65, 12.62], [11.08, 9.97, 4.35], [11.62, 4.52, 10.35], [14.27, 10.01, 10.09], [11.97, 10.39, 8.29], [13.84, 12.98, 5.74], [11.16, 0.2, 5.91], [1.2, 6.11, 7.69], [10.15, 0.13, 13.79], [6.15, 2.14, 10.25], [2.79, 3.04, 4.24], [11.91, 7.76, 11.65], [0.93, 14.28, 13.29], [11.64, 6.42, 8.28], [2.6, 6.49, 2.44], [8.59, 3.12, 3.6], [4.7, 1.48, 7.13], [4.35, 5.44, 4.36], [0.65, 7.85, 0.05], [6.88, 8.4, 11.52], [5.23, 7.42, 14.0], [11.89, 2.28, 13.25]]}}, "density": {"method": "The volume that VASP's r²SCAN+rVV10 gave after the learned potential's quench.", "known_error": "It was about 4% under the measured density in 32 chalcogenide glasses and films.", "g_per_cm3": 5.3}, "thermal_conductivity": {"method": "Calculated by the harmonic theory of Allen and Feldman, in r²SCAN+rVV10 without spin, by our plane-wave PAW DFT code. That relaxed the cell's atoms again at its volume, to 0.003 eV/Å, and found its force constants by perturbation theory, at 300 eV and Γ. They were interpolated to 4×4×4 wavevectors, with the long-ranged forces of the Born charges. A mode's diffusivity sums its couplings to the others by the heat flux, and we gave that sum's delta function a Gaussian's standard deviation of 0.33 meV, which is four spacings of the lower half of the modes. The modes have Bose–Einstein statistics, and the structure is frozen at every temperature. Anharmonicity, the long free paths of sound waves, any electrons' heat and a film's interfaces are left out.", "known_error": "It usually reads low, and it failed its check on changes. For about 35 chalcogenide glasses and films at room temperature, it gave a median of about 0.75 of the measured value, and 0.6 to 1.15 for eight in ten. Most bulk selenides read about 0.7, as did Ge₂Sb₂Te₅, the best-measured film, while one laboratory's films and two Te-rich glasses mostly read high. It followed the changes among bulk Ge–Ga–Se glasses, but among like tellurides it did worse than assuming none. Other temperatures are unchecked, and many such glasses soften or crystallise below 600 K.", "cautions": ["Some of these results are doubtful; see the notes after them."], "at_300_k_w_per_m_k": 0.151, "along_x_y_and_z_at_300_k_w_per_m_k": [0.134, 0.169, 0.148], "by_temperature_w_per_m_k": {"100 K": 0.14, "150 K": 0.146, "200 K": 0.149, "250 K": 0.15, "300 K": 0.151, "400 K": 0.151, "500 K": 0.151, "600 K": 0.152}, "notes_on_the_results": {"cautions": ["In this cell, some interpolated modes away from Γ are imaginary, and are left out."]}}, "dielectric_response": {"method": "Perturbation theory in r²SCAN+rVV10 by our DFT code, on one shifted k-point, with the ions' part from the harmonic modes at Γ. One soft mode can dominate that part in a cell.", "known_error": "These weren't checked against measurements, and defect levels in a quenched cell's gap can inflate them. In 99 chalcogenide cells the electronic constant was a median 6% above that of a method in VASP, and the static one 9%. In this cell, the program warned that the k-points may be too few for this response.", "electronic_dielectric_constant": 16.9, "static_dielectric_constant": 28.5, "mean_born_charges_e": {"As": 0.75, "Se": -1.41, "Te": -0.59}}, "run_times": ["r²SCAN+rVV10 relaxation, perturbation theory with a field and Allen–Feldman sums in our DFT code (100 atoms): 1,265 s on 16 vCPUs (AMD EPYC)."]}